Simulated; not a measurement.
{"formula": "IrSbP", "space_group": "P2_1/c", "property": "point defect", "of": {"defect": "As on P's site"}, "method": {"name": "HSE06 supercell at one k-point, with the atoms held where r²SCAN left them after a search in PBEsol, and corrected for its size", "program": "VASP 6.6.1, with our DFT code for the band gap and the permittivities, and pydefect 0.10.1 for the correction"}, "notes": ["Charges from +2 to −2 were calculated, in a supercell of 72 atoms whose images lie 11.7 Å apart. There, at one mean-value k-point, away from Γ, VASP relaxed 15 defect structures with PBEsol, and then, with r²SCAN, the best at each charge that the defect held. A relaxation stops, often at its first step in the second functional, once it is predicted to gain under 4 meV more in the first or 8 meV in the second, and that gain is counted. One that runs out of steps may have up to 50 meV left. The size correction (after Kumagai and Oba) uses a static permittivity of 24 to 25 by axis.", "An electron that might trap itself beside it wasn't sought. Only the nearest neighbours are listed, so longer bonds may be left out."], "caution": "Some of these results are doubtful; see the notes after them.", "structure": {"cell": {"a": 6.246, "b": 6.19, "c": 6.265, "beta": 112.44}, "sites": [["Ir", "4e", 0.2058, 0.0168, 0.2018], ["Sb", "4e", 0.3434, 0.623, 0.1372], ["P", "4e", 0.1487, 0.136, 0.8254]], "relaxed_in": "r²SCAN", "starting_structure": "a calculated one from the Alexandria database"}, "values": {"host_band_gap_eV": 1.46, "stable_charges": null, "transition_levels": null}, "ground_state": {"method": "r²SCAN", "program": "our DFT code", "energy_above_hull_meV_per_atom": 0, "magnetic_order": "none"}, "notes_on_the_results": {"notes": ["VASP then ran HSE06 on two of the defect's structures and on the perfect cell, with the atoms held. Those are the states that were stable in r²SCAN or might become so, and the hybrid hasn't tested any other charge. The valence-band top is the perfect cell's highest level, moved by r²SCAN's step from its k-point to the true top, and the gap of 1.5 eV is HSE06's by our DFT code. These values leave out spin–orbit coupling, which narrows the ground state's gap by 0.05 eV.", "A carrier is widely spread in the hybrid. In so small a cell its exchange with itself and the size correction then make its level too deep, so that isn't settled.", "A charge of −2 isn't counted, since its last carriers are probably the band's own, which only so small a cell holds near the defect.", "As the Fermi level rises through the gap, the defect's charge seems to go from 0 to −2. (0/−2) isn't settled, and came out 1.40 eV above the valence-band top and 0.06 eV below the conduction-band bottom. It takes more than one electron at once, and there the charge −1 lies at most 0.06 eV higher (which is what a free electron adds to the charge of 0), so the size of any negative U isn't known. No positive state was found to be stable in the gap.", "Counting from the valence-band top, the study from r²SCAN's energies, in the same gap, has no level in the gap.", "At a charge of 0, it has 3 Ir at 2.44 Å and 1 Sb at 2.61 Å, where P had 3 Ir at 2.36 Å and 1 Sb at 2.56 Å. At a charge of −2, it has 3 Ir at 2.47 Å and 1 Sb at 2.61 Å, where P had 3 Ir at 2.36 Å and 1 Sb at 2.56 Å.", "At a charge of −2 a carrier has a wide orbital, which in so small a cell gains up to 0.10 eV too much by exchange with itself, so it may be bound that much less.", "That near the conduction-band bottom, and at so high a charge, (0/−2) may not lie in the gap at all, given the error of the correction for the cell's size.", "The remaining notes are on the crystal's structure and ground state.", "Without spin–orbit coupling, a narrow gap in r²SCAN of a compound of Sb, Te, Hg or Tl can be too wide as well as too narrow."], "on_the_method": {"known_error": "This sort of defect wasn't checked systematically, but donors' levels deeper than 0.1 eV were 0.3 eV from measured ones on average, and anion vacancies' 0.5 eV."}}, "run_times": {"this_property": ["Our DFT code, r²SCAN single point (12 atoms, 48 k-points): 11 s on 4 vCPUs (Intel Xeon).", "Our DFT code, HSE06 single point with band energies (12 atoms, 72 k-points, bands at 7 k-points): 3.3 min on 16 vCPUs (AMD EPYC).", "Our DFT code, r²SCAN single point with band energies (12 atoms, 96 k-points, bands at 4 k-points): 18 s on 4 vCPUs (AMD EPYC).", "Our DFT code, r²SCAN DFPT Γ-point phonons, permittivity and Born charges with their ground state (12 atoms, 5×5×5 k-mesh, further k-points of its own for the field's response): 1.9 min on 16 vCPUs (AMD EPYC).", "pydefect, finite-size charge corrections, 14 runs: 2 to 3 s each on 4 vCPUs (AMD EPYC), summing to 30 s.", "Its runs, timed or not, include those on the perfect crystal, and the semilocal search for the defect's structures."]}}